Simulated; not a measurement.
{"formula": "HgCdTe2", "space_group": "Pmn2_1", "property": "point defect", "of": {"defect": "Li on Hg's site"}, "method": {"name": "r²SCAN+rVV10 supercell at one k-point, searched from several starting structures in PBEsol, corrected for its size, and set against HSE06's band edges", "program": "VASP 6.6.1, with our DFT code for the band edges and the permittivity, and pydefect 0.10.1 for the correction", "known_error": "Twenty-four acceptors' levels were 0.26 eV from measured ones on average, and mostly too deep; formation energies were 0.5 eV off for Schottky and Frenkel pairs, nearly all in halides, and a like calculation of neutral oxygen vacancies was 0.8 eV off."}, "notes": ["Only the nearest neighbours are listed, so longer bonds may be left out.", "The remaining notes are on the crystal's structure and ground state.", "The ground state's two gaps alone don't show whether spin–orbit coupling has inverted the bands.", "With spin–orbit coupling a gap in r²SCAN+rVV10 is usually too narrow, unless the bands are inverted, so it needn't be nearer the real one than the gap without."], "caution": "Some of these results are doubtful; see the notes after them.", "values": {"host_band_gap_eV": 0.72, "stable_charges": [0, -1], "transition_levels": [{"charges": "0/-1", "above_valence_band_eV": 0.04, "below_conduction_band_eV": 0.68, "kind": "shallow acceptor"}], "formation_energy_with_fermi_level_at_valence_band_top_eV": {"+1": 0.98, "0": 0.59, "-1": 0.63}, "formation_energy_with_fermi_level_in_mid_gap_eV": 0.27, "growth_for_these_energies": {"favours_the_defect": "most", "chemical_potentials_from_elements_at_0_K_eV": {"Li": -1.77, "Hg": -0.32}, "in_equilibrium_with": ["the phases into which the crystal would decompose, in its place", "elemental Te", "solid HgTe from the Materials Project", "solid Li₂Te from the Materials Project"]}}, "structure": {"cell": {"a": 4.604, "b": 7.965, "c": 7.568}, "sites": [["Hg", "2a", 0, 0.0829, 0], ["Cd", "2a", 0, 0.4177, 0.4997], ["Te", "2a", 0, 0.0841, 0.3739], ["Te", "2a", 0, 0.4173, 0.8729]], "relaxed_in": "r²SCAN+rVV10", "starting_structure": "a calculated one from the Alexandria database"}, "ground_state": {"method": "r²SCAN+rVV10", "program": "our DFT code", "energy_above_hull_meV_per_atom": 9, "magnetic_order": "none"}, "notes_on_the_results": {"notes": ["Charges from +1 to −1 were calculated, in a supercell of 48 atoms whose images lie 11.0 Å apart. There, at one mean-value k-point, away from Γ, VASP relaxed ten defect structures with PBEsol, and then, with r²SCAN+rVV10, the best at each charge that the defect held. A relaxation stops, often at its first step in the second functional, once it is predicted to gain under 4 meV more in the first or 8 meV in the second, and that gain is counted. One that runs out of steps may have up to 50 meV left. The size correction (after Kumagai and Oba) uses a static permittivity of 13.5 to 14.5 by axis, from our DFT code's perturbation theory with r²SCAN. That functional gives this crystal a direct gap of only 0.34 eV, so the permittivity is a rough one, from a coarse k-mesh that avoids the points of high symmetry.", "Aligned by the mean electrostatic potential, HSE06's valence-band top lies 0.21 eV below r²SCAN+rVV10's, and its conduction-band bottom 0.21 eV above r²SCAN+rVV10's, whose gap is 0.30 eV with the supercell's settings. These values leave out spin–orbit coupling, which narrows the ground state's gap by 0.23 eV. Unless it is said below, a deep level stays put while those edges move, so its depth changes by that edge's shift.", "The level (0/−1) is shallow: no deeper state of its hole was found by a search that began in PBEsol, and a hydrogen-like model with a calculated band mass of 0.55 free-electron masses binds it by roughly 0.038 eV. No positive state was found to be stable in the gap (though the crossing (+1/−1) lies only 0.18 eV inside the valence band).", "At a charge of −1, it has 4 Te at 2.72 to 2.75 Å, where Hg had 4 Te at 2.83 Å.", "At a charge of +1 it or the atoms near it can rearrange, but the best such structure that was found misses being stable by 0.39 eV where it comes nearest: it has 4 Te at 2.60 to 2.75 Å, where Hg had 4 Te at 2.83 Å, and lies 0.5 Å off the site, and 2 Te atoms have moved 0.9 Å off their sites, and two Te have formed a bond of 2.83 Å.", "These energies put the crystal 9 meV per atom above its competing phases of other formulas, which is within the functional's error, so it is taken as level with them, which narrows the chemical potentials' range or fixes them.", "With the Fermi level less than 0.09 eV below the conduction-band bottom its energy is below zero, so it would form until it had pushed the Fermi level back.", "Another form of this crystal is 5 meV per atom lower, so this one may be unstable to a distortion that this supercell can't hold.", "The remaining notes are on the crystal's structure and ground state.", "In r²SCAN+rVV10, a gap as narrow as this crystal's is often half the real one, or less."]}, "run_times": {"this_property": ["Our DFT code, r²SCAN single point, 2 runs (8 atoms): 10 s (45 k-points) and 20 s (144 k-points) on 4 vCPUs.", "Our DFT code, r²SCAN single point with band energies (8 atoms, 90 k-points, bands at 111 k-points): 14 s on 16 vCPUs (AMD EPYC).", "Our DFT code, r²SCAN single point with band energies, 2 runs (8 atoms, 90 k-points, bands at 4 k-points): 15 to 18 s each on 4 vCPUs (AMD EPYC).", "Our DFT code, HSE06 single point (8 atoms, 54 k-points): 1.8 min on 16 vCPUs (AMD EPYC).", "Our DFT code, r²SCAN single point with band energies (8 atoms, 72 k-points, bands at 4 k-points): 15 s on 4 vCPUs (AMD EPYC).", "Our DFT code, r²SCAN DFPT permittivity and Born charges with their ground state (8 atoms, 45 k-points): 3.0 min on 16 vCPUs (AMD EPYC).", "Our DFT code, r²SCAN DFPT Γ-point phonons with their ground state (8 atoms, 45 k-points): 15 min on 16 vCPUs (AMD EPYC).", "pydefect, finite-size charge corrections, 9 runs: 2 to 3 s each on 4 vCPUs (Intel Xeon), summing to 22 s.", "Its runs, timed or not, include those on the perfect crystal, and any on an element, but not those behind its hull of competing phases."]}}